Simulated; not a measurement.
{"formula": "Pd12Au6Al", "space_group": "R-3", "property": "electric field gradients and quadrupole couplings", "method": {"name": "r²SCAN", "program": "our DFT code", "known_error": "These runs use's own PAW data, which differ from the ground state's."}, "notes": ["The gradients are for atoms at rest. Vzz is the tensor's principal value of largest size. A coupling is the size of eQVzz/h, for the isotope's tabulated quadrupole moment Q (Stone, IAEA, INDC(NDS)-0833, 2021). A site's number counts its element's sites in the structure's order.", "Spin–orbit coupling is left out, which can move the gradients at and beside Au. In our tests it moved some heavy elements' by next to nothing, and Bi's in Bi₂Se₃ by over half."], "caution": "Some of these results are doubtful; see the notes after them.", "values": {"sites": {"Pd1": {"Vzz_1e21_V_per_m2": -0.96, "asymmetry": 0.25, "isotope": "105Pd", "quadrupole_coupling_size_MHz": 15.3, "highest_NQR_line_MHz": 4.54}, "Pd2": {"Vzz_1e21_V_per_m2": 1.31, "asymmetry": 0.89, "isotope": "105Pd", "quadrupole_coupling_size_MHz": 20.9, "highest_NQR_line_MHz": 5.62}, "Au": {"Vzz_1e21_V_per_m2": -1.58, "asymmetry": 0.09, "Vzz_axis": "at 65° to its shortest bond (to Pd)", "isotope": "197Au", "quadrupole_coupling_size_MHz": 20.8, "highest_NQR_line_MHz": 10.4}, "Al": {"Vzz_1e21_V_per_m2": -0.11, "asymmetry": 0.0, "isotope": "27Al", "quadrupole_coupling_size_MHz": 0.38, "highest_NQR_line_MHz": 0.114}}}, "structure": {"cell": {"a": 12.236, "c": 6.872}, "sites": [["Pd", "18f", 0.0174, 0.1371, 0.6721], ["Pd", "18f", 0.0761, 0.5628, 0.6653], ["Au", "18f", 0.0338, 0.2795, 0.3369], ["Al", "3a", 0, 0, 0]], "relaxed_in": "r²SCAN", "starting_structure": "a guess, made by putting other elements into a known structure and scaling its cell"}, "ground_state": {"method": "r²SCAN", "program": "our DFT code", "energy_above_hull_meV_per_atom": 13, "magnetic_order": "none"}, "notes_on_the_results": {"notes": ["Among the atoms of Au, Vzz lies along 3 different directions.", "By Löwdin's projections in our DFT code, Au's d orbitals hold 9.72 electrons, and dxy + dx²−y² − (dxz + dyz)/2 − dz² is 0.00, with z along the axis of Vzz. These counts move charge from anions to cations, so they compare only between sites with like neighbours, and to about 0.03 electron. A positive imbalance makes Vzz more positive, but uneven p orbitals, which aren't counted, often outweigh it.", "The gradient at Pd1 and Pd2 is what is left of large parts that cancel. In our repeats of gradients over 0.3 × 10²¹ V/m² that passed our other checks, our DFT code's and VASP's sizes differed by over a quarter at 3 of 36 sites of Pd.", "The gradient at Au is less sure than the known error says. Those of linear gold(I) were 11 to 38% too small, and those of square-planar gold(III) up to 1.9 mm/s off, most of all where the measured one is near zero.", "At Pd1, Pd2 and Al, a coarser mesh of k-points may change the gradient by up to a quarter, or by 0.04 × 10²¹ V/m² where it is small.", "Where the asymmetry is near 1, Vzz's sign and axis say little."]}, "run_times": {"this_property": ["Our DFT code, r²SCAN single point with electric field gradients (19 atoms, 756 k-points): 32 s on 16 vCPUs (Intel Xeon).", "Our DFT code, r²SCAN single point with electric field gradients on a coarser k-mesh as a check (19 atoms, 7×7×7 k-mesh): 1.9 min on 4 vCPUs (Intel Xeon).", "Our DFT code, r²SCAN single point (19 atoms, 7×7×7 k-mesh): 53 s on 16 vCPUs (Intel Xeon).", "Together these used 30 vCPU-minutes."]}}